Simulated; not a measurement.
{"formula": "Cs2RbCd2Cl7", "space_group": "I4/mmm", "property": "band gap", "method": {"name": "HSE06, without phonons or spin–orbit coupling, but for the values that name the coupling", "program": "dft", "known_error": "In our tests on 31 oxides and halides of Zn, Cd, Ga, In, Ge, Sn or Sb, HSE06's gap was nearly always narrower than the measured one, by 0.55 eV on average."}, "notes": ["Coordinates of k are in the reciprocal axes of the conventional cell."], "values": {"band_gap_eV": 3.88, "gap_type": "indirect", "valence_top_at": "zone-boundary point k = (0.5, 0, 0.5)", "conduction_bottom_at": "Γ", "least_direct_gap_eV": 4.47, "least_direct_gap_at": "Γ", "band_gap_with_spin_orbit_eV": 3.88}, "structure": {"cell": {"a": 5.208, "c": 27.023}, "sites": [["Cs", "4e", 0, 0, 0.1805], ["Rb", "2a", 0, 0, 0], ["Cd", "4e", 0, 0, 0.403], ["Cl", "2b", 0, 0, 0.5], ["Cl", "4e", 0, 0, 0.3077], ["Cl", "8g", 0, 0.5, 0.0914]], "relaxed_in": "r²SCAN+rVV10", "starting_structure": "a calculated one from the Alexandria database"}, "ground_state": {"method": "r²SCAN+rVV10", "program": "dft", "energy_above_hull_meV_per_atom": 10, "band_gap_eV": 3.18, "magnetic_order": "none"}, "notes_on_the_results": {"notes": ["Spin–orbit coupling doesn't change the gap in r²SCAN on this structure, and so is taken not to change HSE06's."]}, "run_times": {"this_property": ["HSE06 single point with band energies (12 atoms, 25 k-points, bands at 4 k-points): 28 s on 16 vCPUs (Intel Xeon).", "r²SCAN single point, 2 runs (12 atoms): 9 s (25 k-points) and 15 s (100 k-points) on 4 vCPUs (Intel Xeon).", "r²SCAN single point with band energies, 2 runs (12 atoms, 25 k-points): 10 s (bands at 16 k-points) and 24 s (bands at 32 k-points) on 4 vCPUs (Intel Xeon).", "r²SCAN+SOC single point with band energies (12 atoms, 25 k-points, with a search for the band edges over many further k-points): 85 s on 16 vCPUs (Intel Xeon).", "Together these used 34 vCPU-minutes.", "Of these, the runs added for a study of the band edges with spin–orbit coupling (methods run: r²SCAN, r²SCAN+SOC) used 27 vCPU-minutes.", "A calculation may also rest on runs that weren't added for it."]}}